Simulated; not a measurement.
{"film": "NiSi2", "face": "NiSi₂(111)", "precursor": "Ni(acac)2", "co_reactants": ["SiH3Cl"], "abbreviations": {"Hacac": "acetylacetone (enol), C5H8O2", "acac": "acetylacetonate, C5H7O2"}, "about": "A calculated cycle of thermal atomic layer deposition (ALD), in growth on one face of the film itself, so it says nothing of nucleation on another material. Its values are calculated, and use a measurement only where they say so. The precursor and the process may never have been tried, and volatility wasn't calculated. * marks an adsorbed species, (g) a gas and (s) a solid. Formulas show which atoms are joined, and no multiple bonds.", "caveat": "In rev-vdW-DF2's tests of this slab with Cl, CO and an adatom, a finer k-mesh than the energies' moved an energy of adsorption by up to 0.02 eV (2.5%), a wider cell (where the site was the same) by 0.009 eV (1.1%), and more held layers by 0.01 eV (1.2%), where the percentages are of those energies' mean size.", "series": ["Thermal ALD on NiSi₂(111) with SiH3Cl, in which the metal's precursor changes", "Thermal ALD on NiSi₂(111) from Ni(acac)2, in which the co-reactant changes", "Thermal ALD from Ni(acac)2 and SiH3Cl, in which the film or its face changes"], "conditions": "Ni(acac)2 at 10 Pa for 2 s, then SiH3Cl at 100 Pa for 10 s, each followed by 5 s in vacuum.", "method": {"slab": "The slab was cut from the crystal at rev-vdW-DF2's lattice (a = 5.437 Å), and is 10.9 Å thick, with its lowest 50% of atoms held and Si outermost. In rev-vdW-DF2 it had the lowest surface energy of 18 endings of 9 low-index faces that aren't polar, each in its smallest cell, at chemical potentials midway between those of the film's equilibria with its two neighbouring solids.", "dft": "Plane-wave PAW DFT in our DFT code. Each adsorbed fragment and each step was calculated alone on a slab about 11 to 14 Å wide. Learned potentials proposed poses and paths, and rev-vdW-DF2 gave the structures and the adsorbates' harmonic vibrations. r²SCAN+rVV10, optB88-vdW and RPBE are single points on those. optB88-vdW is close kin to rev-vdW-DF2, so their agreement shows little. RPBE has no dispersion, and can leave a molecule unbound on those structures, which acts as a false barrier to its landing, so its kinetics means little for bulky precursors.", "network": "The steps were listed by rule: the loss of each ligand, the scissions of small fragments, chosen transfers of H and of ligands, and the ways to volatile products. A step outside that list may be faster. A metal complex or silane that any of our cycles doses is taken only in the pose in which it lands, even where a step makes it on the face. Some have a form that is lower by 0.2 to about 2 eV, so such a step can be far too slow. A larger ligand breaks down only by the one or two routes that a rough search with the learned potential PET-MAD found easiest, and takes H in one order. That choice matters: for one Ru precursor, adding other cycles' carbon fragments cut the growth 7 to 600 times, and the precursor's own deposition thousands of times.", "rates": "Harmonic transition-state theory, on the adsorbates' own modes less a saddle's lowest, with those under 50 cm⁻¹ raised to that, and ideal gases with their full entropy. There's no tunnelling, and equivalent paths count once. Diffusion and a molecule's landing in its adsorbed state are assumed to have no barrier. An atom joins or leaves a solid, with no barrier, as a bare adatom. On a flat face a lone one usually lies well above the solid, so the last ligand may leave more easily at a real step or island. A metal atom can also do so with one of the face's O, as at a kink, and in a further run with one halogen. Either can give etching, which may or may not be real. Where DFT's layers of a compound film's own elements, or of Al or Zn, gather into islands, atoms also pass straight between those and the solids, which can speed etching as well as growth, though a step's values are a lone adatom's. Other atoms first have to leave theirs.", "simulation": "Our own mean-field rate equations, with 15 sites a nm² and nothing fitted to measurements, ran from the clean face for up to 100 cycles. Residues can go on building up for thousands, so even a growth that isn't marked as still changing may later fall, or stop. By-products never return, one with a metal, Si or B but no C or H leaves no faster than its vapour pressure in that functional allows (where it isn't also a reactant, and the calculated solids and 100 Pa of O2 can make it up; RPBE's is often many powers of ten above the others', and can give false etching), and the face keeps its structure. In a cycle, residues stay on top and block the face, and a solid that their chemical potentials favour is only noted. The precursor was also run by itself, on the steps that all its cycles on this face share, and once more with its metal's carbides, nitrides, oxides and phosphides free to grow and one atomic layer of the film within reach. Any carbon of its own can also become graphite, with no barrier, in a third such run, and in no other. In those three its own O, and its N except on a nitride, are crowded as its other fragments are. No other solid has a surface of its own, so the model can miss the growth of an oxide that ends a real window. The cycles ended sooner only where they repeated exactly, or were very slow to integrate. Any others are marked as still changing if their deposit varied by over 5% plus 0.005 atoms a nm² in the last 30, unless they swing. A swing's mean can depend on the time steps. The metal and each calculated compound of the film's two elements can grow, with no barrier to nucleation or to mixing, though a bare metal atom reaches a compound only through its pure solid, and one atomic layer of the earlier film can react in each cycle, or in the whole of a reactant's run by itself. Many windows rest on that depth. Si or B that nothing takes up stays adsorbed, so its dose limits itself by assumption. Bare foreign adatoms that are under 1e-20 a site name no solid, unless the face also holds islands of them, or bare carbon chains.", "crowding": "A fragment's binding weakens as in DFT's layers of it, or of one with the same two or more atoms other than H, and steeply beyond the densest, which a small cell can make too sharp for a large ligand. Any other, and NH3, is raised by the layer's spreading pressure times its van der Waals footprint, and if it's volatile by at most its binding. Any attraction in DFT's layers is left out, unless single atoms gather into islands. A gas with a calculated vapour pressure counts as volatile above 1e-4 Pa, a sharp switch that can itself start or stop the growth. Only this cycle's own layers lend their curves, so another cycle on this face may crowd the same fragment differently. A molecule that may lie on top of the layer takes almost no room, so one that evaporates slowly can pile up past a layer. A metal complex's saddle is raised as its reactants are, and any other by the mean of its two sides. There are no hydrogen bonds between unlike species, so NH3 and H2O are hindered too much. In 5678 of our rev-vdW-DF2 calculations of a fragment or a saddle in a layer of another, made after this rule was chosen, the mean rise was 0.52 eV, and 0.80 eV by this rule, whose mean error was 0.50 eV (77% of the rises' mean size). 40% of those layers were of O, CO, Cl or F, and 75% on pure metals. A full layer can jam, since a step's products need their whole size in it, which can give a false lack of growth. Growth can be very sensitive to those sizes: making one residue 7% smaller cut one cycle's a hundredfold, and giving fragments that differ only in H their own sizes, in place of one, moved some onsets by over 200 K, in several functionals alike. The model also assumes that H crowds only H, that bare metal atoms crowd only each other, that a co-reactant's own O, N, halogen, Si, B, Al or Zn species crowd only each other (but for O beside a halide or oxide precursor), and that all the rest crowd each other. In DFT's layers those groups do crowd each other. The assumption stands in for a real layer's defects and for reactions on top of it, so the groups' amounts can add up to more than a real face holds. One further run has a single group. Where a layer was calculated in two cells, and its lone fragment binds more strongly in the wider one than in the narrower, that gain is left out, as is any smaller repulsion."}, "checks_against_measurements": ["This model missed our pass mark against published processes (70% of each outcome right, and temperatures within 50 K, better than guessing their median and 75% in order). So did an earlier version, whose cases guided its changes. It ran at its own doses, on flat faces, and is fitted to no case, but wasn't built blind to any. Growth counted, self-limited or not, at any temperature that the paper tried, unless one foreign solid stayed favoured. The figures are rev-vdW-DF2's. Its new cases are too few for a pass. Of 6 processes that grew the metal, it grew it in 3, but all of those are just old cases with one more dose. In 6 that grew an oxide or a nitride, it grew no metal, but nothing else either. For 7 precursors, its temperatures of decomposition were a mean 219 K from the published ones (42% of the absolute temperature; +162 K with its sign), or 120 K (23%; +40 K) if their carbon can become graphite, against 85 K for guessing their median. Many of the published ones are only upper bounds, and one is disputed. On the old cases, which are no test of the changes, it grew the metal in 19 of the 24 that did (RPBE in 4, and rev-vdW-DF2 in 2 if every adsorbate crowds every other), and wrongly in 3 of the 11 that didn't. It was off by 78 K (16%; +58 K) in 18 lowest reported temperatures of growth, against 47 K for guessing, and by 267 K (50%; +255 K) in 8 of decomposition, or 126 K (24%; +37 K) with graphite, against 86 K. Temperatures outside 50 to 650 °C count as those ends, and without graphite 9 of the 15 precursors didn't decompose below 650 °C. Most of the processes that grew the metal burn the ligands of Ru, Rh or Ir, and none confirms the model's growth from a chloride, or of a silicide or an aluminide.", "Against the tabulated enthalpies of 26 whole reactions of 12 precursors (halides, carbonyls and RuO₄), for each molecule of precursor, the mean absolute error was 1.57 eV (47% of the mean size) in rev-vdW-DF2, 1.59 (47%) in r²SCAN+rVV10, 1.94 (57%) in optB88-vdW and 1.76 (52%) in RPBE. Every one was too far uphill in every method, so the methods' spread doesn't show this error. VASP repeated three of them in all but RPBE, and was a further 0.05 to 0.36 eV uphill (2% to 13% of the error). In rev-vdW-DF2, 93 differences between them of over 0.3 eV (5.1 on average) were 15% off, and 95% had the right sign. So rev-vdW-DF2 missed our pass mark (0.5 eV and 15%). For 3 that burn two precursors' ligands, the mean absolute error was 5.53 eV (8.9% of the mean size) in rev-vdW-DF2, 4.46 (7.1%) in r²SCAN+rVV10, 5.67 (9.1%) in optB88-vdW and 4.88 (7.8%) in RPBE. So rev-vdW-DF2 missed our pass mark (the same).", "Against 15 barriers of small molecules on Ru, Rh, Ir and NiAl, derived from measurements (three are those of functionals that match molecular beams, one of them RPBE), the mean absolute error was 0.41 eV (46% of the mean size) in rev-vdW-DF2, 0.50 (55%) in r²SCAN+rVV10, 0.35 (39%) in optB88-vdW and 0.16 (18%) in RPBE. On average rev-vdW-DF2 put the 7 from the gas 0.56 eV (77%) too low, the 5 splittings on the surface 0.29 eV (31%) too low and the 3 recombinations 0.28 eV (22%) too high. In rev-vdW-DF2, 29 differences between them of over 0.2 eV (0.87 on average) were 58% off, and 86% had the right sign. So rev-vdW-DF2 missed our pass mark (0.2 eV and 25%, with differences under 50% off and 85% right in sign). RPBE met it. Trends between faces are barely tested. No measured case had a halogen, a precursor or a large ligand, or was on Mo or a silicide.", "Against 9 binding energies of H, O and small molecules on Ru, Rh and Ir, derived from measurements, the mean absolute error was 0.33 eV (29% of the mean size) in rev-vdW-DF2, 0.49 (43%) in r²SCAN+rVV10, 0.33 (29%) in optB88-vdW and 0.29 (25%) in RPBE. In rev-vdW-DF2, all of them were too strong. RPBE's error is mostly that of NH₃ and two alkanes, which it binds too weakly or not at all. In rev-vdW-DF2, 7 differences between them of over 0.2 eV (0.61 on average) were 25% off, and 100% had the right sign. So rev-vdW-DF2 missed our pass mark (0.2 eV and 25%, with differences under 50% off and 85% right in sign). Trends between faces are barely tested. No measured case had a halogen, a precursor or a large ligand, or was on Mo or a compound."], "this_network": {"fragments": 81, "steps": {"with a saddle": 111, "with no saddle on their lowest proposed path": 2, "with an estimated top": 4, "dropped, since a fragment of theirs falls apart by itself": 2}, "layers": 17}, "how_steps_are_given": "Each functional's list is the reaction energy and the barrier (electronic, in eV), and log10 of the rate constant per second at 200, 300 and 400 °C. All are for the bare face, and count from reactants that lie apart, so crowding changes them. A rate is the constant times each reactant's coverage, and a landing's is for one site at its dose's pressure. The bonds and the prefactor are rev-vdW-DF2's, and the prefactor goes with the electronic barrier at 300 °C. The lists of fastest steps rank only scissions, chosen transfers and desorption, and not additions or most other reverse steps, which may be faster.", "cycle": {"simulation": "rev-vdW-DF2's at 400 °C", "outcome": "no growth of NiSi2, with solid SiO2 favoured", "route": "A closed route for one unit of film, which doesn't run at any useful rate. It's pieced together from the commonest steps in any of that simulation's cycles, with a preference for taking up a co-reactant and for ordinary by-products.", "net": {"reaction": "Ni(acac)2(g) + 2 SiH3Cl(g) → NiSi2(s) + 2 CH3C(O)CHCCH2(g) + H2(g) + 2 HCl(g) + 2 H2O(g)", "electronic energy, and free energy at 200, 300 and 400 °C with each gas at 1 bar, in eV": {"rev-vdW-DF2": [3.47, 0.32, -0.3, -0.91], "r²SCAN+rVV10": [3.96, 0.81, 0.19, -0.42], "optB88-vdW": [3.97, 0.82, 0.2, -0.42], "RPBE": [3.07, -0.08, -0.7, -1.32]}, "agreement": "The functionals disagree on the sign at 300 °C, where they differ by up to 0.90 eV, or 259% of its mean size.", "by_other_methods": {"about": "Enthalpy at 298 K, partly from measurement. The gases and the solid's free atoms are in each method, in Gaussians, with rev-vdW-DF2's vibrations. The atoms condense by their elements' measured enthalpies of sublimation (CRC Handbook, 2000), and a compound forms from its elements in rev-vdW-DF2. It has no spin–orbit coupling, whose lowering of a heavy atom would put deposition further downhill. No rate or simulation uses it. Against the tabulated enthalpies of 12 reductions of gaseous halides and oxides by H₂, the mean absolute error was 0.46 eV (20% of the mean size) in ωB97M-V, 0.55 (23%) in ωB97M(2) and 0.35 (15%) in CCSD(T). So ωB97M-V missed our pass mark (0.5 eV and 15%). On the 26 reactions by which the slabs' methods were checked, the mean absolute error was 0.72 eV (21% of the mean size) in ωB97M-V, 0.85 (25%) in ωB97M(2) and 0.32 (9.4%) in CCSD(T). On the 3 that burn ligands, the mean absolute error was 1.68 eV (2.7% of the mean size) in ωB97M-V, 1.68 (2.7%) in ωB97M(2) and 0.32 (2.1%) in CCSD(T) (on the 1 that gave a value). No scored case had Rh or Ir. The double hybrid ωB97M(2) can break down on Ni and Co complexes: it gives 4.0 eV for Ni(CO)4 → Ni + 4 CO, over twice CCSD(T)'s 1.9. No scored case had Co.", "enthalpy_at_25_°C_eV": {"CCSD(T)": 3.1, "ωB97M-V": 3.08, "ωB97M(2)": 3.75}}}, "doses": [{"dose": "Ni(acac)2", "sum": "Ni(acac)2(g) + 2 Si* → NiSi2(s) + 2 CH3C(O)CHCCH2(g) + H2(g) + 2 O*", "steps": [{"step": "Ni(acac)2(g) → Ni(acac)2*", "rev-vdW-DF2": [-1.79, 0.0, 3.7, 3.7, 3.6], "r²SCAN+rVV10": [-2.41, 0.0, 3.7, 3.7, 3.6], "optB88-vdW": [-1.97, 0.0, 3.7, 3.7, 3.6], "RPBE": [0.11, 0.11, -3.3, -2.9, -2.7]}, {"step": "Ni(acac)2* → Ni(acac)* + acac*", "note": "Its lowest proposed path only rose, with no saddle, so the barrier is a lower bound for that path.", "rev-vdW-DF2": [-1.74, 0.15, 9.5, 9.7, 9.9], "r²SCAN+rVV10": [-1.32, 0.25, 8.4, 8.8, 9.1], "optB88-vdW": [-1.65, 0.14, 9.6, 9.8, 9.9], "RPBE": [-1.58, 0.58, 4.9, 5.9, 6.6], "log10_prefactor": 11.0}, {"step": "Ni(acac)* → Ni* + acac*", "rev-vdW-DF2": [0.15, 0.26, 10.5, 11.0, 11.3], "r²SCAN+rVV10": [0.12, 0.28, 10.3, 10.8, 11.2], "optB88-vdW": [0.16, 0.24, 10.7, 11.1, 11.5], "RPBE": [-0.02, 0.14, 11.7, 12.0, 12.2], "bonds_at_the_saddle": "Ni–C 2.97 Å", "log10_prefactor": 13.3}, {"step": "acac* → CH3C(O)CHC(CH2)O* + H*", "times": "2", "rev-vdW-DF2": [0.02, 0.56, 7.3, 8.1, 8.7], "r²SCAN+rVV10": [-0.05, 0.58, 7.1, 8.0, 8.5], "optB88-vdW": [-0.05, 0.56, 7.4, 8.2, 8.7], "RPBE": [0.1, 0.72, 5.6, 6.7, 7.5], "bonds_at_the_saddle": "C–H 1.57 Å", "log10_prefactor": 13.1}, {"step": "CH3C(O)CHC(CH2)O* → CH3C(O)CHCCH2* + O*", "times": "2", "rev-vdW-DF2": [0.05, 0.63, 6.1, 7.2, 8.0], "r²SCAN+rVV10": [0.01, 0.73, 5.1, 6.4, 7.3], "optB88-vdW": [0.07, 0.57, 6.7, 7.7, 8.4], "RPBE": [0.12, 0.61, 6.4, 7.4, 8.2], "bonds_at_the_saddle": "C–O 2.19 Å", "log10_prefactor": 12.8}, {"step": "CH3C(O)CHCCH2* → CH3C(O)CHCCH2(g)", "times": "2", "rev-vdW-DF2": [2.82, 2.82, -9.1, -4.0, -0.4], "r²SCAN+rVV10": [3.18, 3.18, -13.0, -7.2, -3.2], "optB88-vdW": [2.82, 2.82, -9.1, -4.0, -0.5], "RPBE": [1.54, 1.54, 4.6, 7.3, 9.2], "log10_prefactor": 20.8}, {"step": "2 H* → H2*", "rev-vdW-DF2": [0.52, 1.32, 0.0, 2.3, 3.9], "r²SCAN+rVV10": [0.79, 1.58, -2.8, 0.0, 1.9], "optB88-vdW": [0.54, 1.36, -0.5, 1.9, 3.5], "RPBE": [0.45, 1.36, -0.5, 1.9, 3.5], "bonds_at_the_saddle": "H–H 1.08 Å", "log10_prefactor": 13.9}, {"step": "H2* → H2(g)", "rev-vdW-DF2": [0.05, 0.05, 11.3, 11.2, 11.1], "r²SCAN+rVV10": [0.04, 0.04, 11.4, 11.3, 11.2], "optB88-vdW": [0.06, 0.06, 11.1, 11.1, 11.0], "RPBE": [-0.02, 0.0, 12.0, 11.8, 11.6], "log10_prefactor": 11.6}, {"step": "Ni* → Ni(s)", "reaction_energy_eV": {"rev-vdW-DF2": 0.28, "r²SCAN+rVV10": 0.28, "optB88-vdW": 0.23, "RPBE": 0.4}}, {"step": "1/2 Ni(s) + Si* → 1/2 NiSi2(s)", "times": "2", "reaction_energy_eV": {"rev-vdW-DF2": -0.59, "r²SCAN+rVV10": -0.73, "optB88-vdW": -0.47, "RPBE": -0.49}}]}, {"dose": "SiH3Cl", "sum": "2 SiH3Cl(g) + 2 O* → 2 HCl(g) + 2 H2O(g) + 2 Si*", "steps": [{"step": "SiH3Cl(g) → SiH3Cl*", "times": "2", "rev-vdW-DF2": [-0.29, 0.0, 5.0, 5.0, 4.9], "r²SCAN+rVV10": [-0.3, 0.0, 5.0, 5.0, 4.9], "optB88-vdW": [-0.36, 0.0, 5.0, 5.0, 4.9], "RPBE": [0.15, 0.15, 0.9, 1.5, 1.9]}, {"step": "SiH3Cl* → SiH2Cl* + H*", "times": "2", "rev-vdW-DF2": [-0.75, 0.52, 6.8, 7.6, 8.2], "r²SCAN+rVV10": [-0.97, 0.56, 6.4, 7.3, 7.9], "optB88-vdW": [-0.73, 0.57, 6.3, 7.2, 7.9], "RPBE": [-0.64, 0.62, 5.8, 6.8, 7.5], "bonds_at_the_saddle": "Si–H 1.66 Å", "log10_prefactor": 12.2}, {"step": "SiH2Cl* → SiHCl* + H*", "times": "2", "rev-vdW-DF2": [0.07, 0.72, 5.0, 6.2, 7.1], "r²SCAN+rVV10": [0.06, 0.78, 4.3, 5.7, 6.6], "optB88-vdW": [0.09, 0.8, 4.1, 5.5, 6.5], "RPBE": [0.06, 0.77, 4.5, 5.8, 6.8], "bonds_at_the_saddle": "Si–H 1.74 Å", "log10_prefactor": 12.6}, {"step": "SiHCl* → SiH* + Cl*", "times": "2", "rev-vdW-DF2": [-0.26, 0.27, 9.8, 10.3, 10.6], "r²SCAN+rVV10": [-0.34, 0.29, 9.5, 10.1, 10.4], "optB88-vdW": [-0.24, 0.31, 9.4, 9.9, 10.3], "RPBE": [-0.2, 0.38, 8.6, 9.3, 9.8], "bonds_at_the_saddle": "Si–Cl 2.50 Å", "log10_prefactor": 12.6}, {"step": "SiH* → Si* + H*", "times": "2", "note": "Its lowest proposed path only rose, with no saddle, so the barrier is a lower bound for that path.", "rev-vdW-DF2": [-0.28, 0.14, 11.8, 12.0, 12.2], "r²SCAN+rVV10": [-0.3, 0.19, 11.3, 11.6, 11.8], "optB88-vdW": [-0.32, 0.14, 11.8, 12.0, 12.2], "RPBE": [-0.33, 0.14, 11.8, 12.0, 12.1], "log10_prefactor": 13.2}, {"step": "Cl* + H* → HCl*", "times": "2", "rev-vdW-DF2": [1.38, 1.63, -3.2, -0.4, 1.7], "r²SCAN+rVV10": [1.62, 1.89, -6.0, -2.6, -0.3], "optB88-vdW": [1.44, 1.69, -3.9, -0.9, 1.2], "RPBE": [1.24, 1.66, -3.6, -0.6, 1.4], "bonds_at_the_saddle": "Cl–H 1.53 Å", "log10_prefactor": 14.0}, {"step": "HCl* → HCl(g)", "times": "2", "rev-vdW-DF2": [0.2, 0.2, 12.0, 12.2, 12.3], "r²SCAN+rVV10": [0.2, 0.2, 12.0, 12.2, 12.3], "optB88-vdW": [0.23, 0.23, 11.7, 11.9, 12.1], "RPBE": [-0.01, 0.0, 13.0, 13.1, 13.1], "log10_prefactor": 13.9}, {"step": "H* + O* → OH*", "times": "2", "rev-vdW-DF2": [-0.78, 0.72, 5.7, 6.9, 7.8], "r²SCAN+rVV10": [-0.86, 0.81, 4.8, 6.1, 7.1], "optB88-vdW": [-0.68, 0.81, 4.7, 6.1, 7.1], "RPBE": [-0.75, 0.88, 4.0, 5.5, 6.6], "bonds_at_the_saddle": "O–H 1.48 Å", "log10_prefactor": 13.3}, {"step": "OH* + H* → H2O*", "times": "2", "rev-vdW-DF2": [1.16, 1.65, -4.2, -1.2, 0.8], "r²SCAN+rVV10": [1.35, 1.85, -6.3, -3.0, -0.6], "optB88-vdW": [1.26, 1.77, -5.5, -2.4, -0.1], "RPBE": [1.13, 1.73, -5.1, -2.0, 0.2], "bonds_at_the_saddle": "O–H 1.32 Å", "log10_prefactor": 13.2}, {"step": "H2O* → H2O(g)", "times": "2", "rev-vdW-DF2": [0.26, 0.26, 12.7, 13.0, 13.1], "r²SCAN+rVV10": [0.35, 0.35, 11.8, 12.2, 12.5], "optB88-vdW": [0.25, 0.25, 12.9, 13.1, 13.1], "RPBE": [-0.05, 0.0, 13.0, 13.1, 13.1], "log10_prefactor": 15.3}]}]}, "competing_reactions": {"fastest_steps_of_each_reactant_and_ligand": {"Ni(acac)2*": [{"step": "Ni(acac)2* → Ni(acac)* + acac*", "values": "as above"}, {"step": "Ni(acac)2* → Ni(acac)2(g)", "rev-vdW-DF2": [1.79, 1.79, -0.3, 2.9, 5.2], "r²SCAN+rVV10": [2.41, 2.41, -6.9, -2.5, 0.6], "optB88-vdW": [1.97, 1.97, -2.2, 1.4, 3.9], "RPBE": [-0.11, 0.0, 13.0, 13.1, 13.1], "log10_prefactor": 18.7}, {"step": "Ni(acac)2* + H* → Ni(acac)* + Hacac*", "note": "Its top isn't a converged saddle, but is held where a learned potential's was.", "rev-vdW-DF2": [-1.5, 1.3, 2.9, 4.0], "r²SCAN+rVV10": [-0.99, 1.13, -1.0, 1.0, 2.4], "optB88-vdW": [-1.36, 0.95, 0.9, 2.5, 3.7], "RPBE": [-1.17, 1.44, -4.3, -1.7, 0.1], "log10_prefactor": 10.9}], "SiH3Cl*": [{"step": "SiH3Cl* → SiH3Cl(g)", "rev-vdW-DF2": [0.29, 0.29, 12.4, 12.7, 12.9], "r²SCAN+rVV10": [0.3, 0.3, 12.3, 12.7, 12.9], "optB88-vdW": [0.36, 0.36, 11.6, 12.1, 12.4], "RPBE": [-0.15, 0.0, 13.0, 13.1, 13.1], "log10_prefactor": 15.3}, {"step": "SiH3Cl* → SiH2Cl* + H*", "values": "as above"}, {"step": "SiH3Cl* → SiH3* + Cl*", "rev-vdW-DF2": [-0.89, 0.55, 5.9, 6.9, 7.5], "r²SCAN+rVV10": [-1.07, 0.61, 5.3, 6.3, 7.1], "optB88-vdW": [-0.88, 0.62, 5.2, 6.3, 7.0], "RPBE": [-0.76, 0.76, 3.6, 5.0, 5.9], "bonds_at_the_saddle": "Si–Cl 2.26 Å", "log10_prefactor": 11.7}], "acac*": [{"step": "acac* → CH3C(O)CHC(CH2)O* + H*", "values": "as above"}]}, "the_precursor_alone": {"about": "One dose and purge of the precursor on the clean face at 400 °C, in rev-vdW-DF2's simulation.", "gases_given_off_less_taken_up_per_nm2": {"CH3C(O)CHCCH2(g)": 7.5, "Ni(acac)2(g)": -4.6, "H2(g)": 3.2, "CH3CCH(g)": 1.7, "C2H4(g)": 1.4, "C2H2(g)": 0.27, "H2O(g)": 0.0088}, "left_on_each_nm2": {"O*": 11, "Si*": 0.35}, "one_of_its_routes": "NiSi2(s) + Ni(acac)2(g) → 2 NiSi(s) + 2 CH3C(O)CHCCH2(g) + H2(g) + 2 O*", "steps": [{"step": "Ni(acac)2(g) → Ni(acac)2*", "values": "as above"}, {"step": "Ni(acac)2* → Ni(acac)* + acac*", "values": "as above"}, {"step": "Ni(acac)* → Ni* + acac*", "values": "as above"}, {"step": "acac* → CH3C(O)CHC(CH2)O* + H*", "times": "2", "values": "as above"}, {"step": "CH3C(O)CHC(CH2)O* → CH3C(O)CHCCH2* + O*", "times": "2", "values": "as above"}, {"step": "CH3C(O)CHCCH2* → CH3C(O)CHCCH2(g)", "times": "2", "values": "as above"}, {"step": "2 H* → H2*", "values": "as above"}, {"step": "H2* → H2(g)", "values": "as above"}, {"step": "Ni* → Ni(s)", "values": "as above"}, {"step": "NiSi2(s) → NiSi(s) + Si*", "times": "2", "reaction_energy_eV": {"rev-vdW-DF2": 0.1, "r²SCAN+rVV10": 0.3, "optB88-vdW": -0.01, "RPBE": 0.04}}, {"step": "1/2 Ni(s) + Si* → 1/2 NiSi2(s)", "times": "2", "values": "as above"}]}, "by_thermodynamics": {"about": "Each reactant's most favourable overall reaction by itself or with the film, whatever its rate, among the calculated solids and this network's gases, by rev-vdW-DF2's free energy at 300 °C.", "Ni(acac)2": {"reaction": "13 NiSi2(s) + Ni(acac)2(g) → 14 NiSi(s) + 2 SiO2(s) + 10 SiC(s) + 7 H2(g)", "electronic energy, and free energy at 200, 300 and 400 °C with each gas at 1 bar, in eV": {"rev-vdW-DF2": [-15.15, -18.74, -19.17, -19.61], "r²SCAN+rVV10": [-15.16, -18.76, -19.19, -19.63], "optB88-vdW": [-16.66, -20.26, -20.69, -21.13], "RPBE": [-10.45, -14.05, -14.48, -14.92]}, "agreement": "The functionals agree on the sign at 300 °C, where they differ by up to 6.21 eV, or 34% of its mean size."}, "SiH3Cl": {"reaction": "SiH3Cl(g) → 3/4 Si(s) + 1/4 SiCl4(g) + 3/2 H2(g)", "electronic energy, and free energy at 200, 300 and 400 °C with each gas at 1 bar, in eV": {"rev-vdW-DF2": [-0.21, -0.53, -0.59, -0.65], "r²SCAN+rVV10": [-0.18, -0.5, -0.56, -0.62], "optB88-vdW": [-0.17, -0.5, -0.56, -0.62], "RPBE": [-0.01, -0.33, -0.39, -0.45]}, "agreement": "The functionals agree on the sign at 300 °C, where they differ by up to 0.20 eV, or 38% of its mean size."}}, "decomposition_in_the_gas": {"method": "Single points in Gaussian bases in our DFT code, on PBE0-D3(BJ) structures, for the single steps that a search with the learned potential OrbMol-v2 found likeliest. Saddles have transition-state theory's rates, and bonds that break without one a ceiling, from rejoining at every collision. The rates are for 10 Pa of the vapour in 100 Pa of N2, and are forward ones alone, so less is lost where the products rejoin. Surfaces, chains and routes of several steps aren't counted, and can be far faster. Against 5 measured rates of silanes' and aluminium alkyls' eliminations at high pressure, the rates were off by a mean factor of 18.1 in ωB97M-V, 19.8 in PBE0-D3(BJ) and 86.0 in r²SCAN-D4. As free-energy barriers, in ωB97M-V, 8 differences between them of over 0.2 eV (0.68 on average) were 29% off, and 100% had the right sign. So ωB97M-V missed our pass mark (tenfold, with differences under 50% off and 85% right in sign). No transition metal's rate was checked, nor the slowing at low pressure. These rates aren't in the simulation.", "Ni(acac)2": {"fastest_at_400_°C": "Ni(acac)2 → Ni(acac)(CH3) + CH3C(O)CHCO", "doubts": ["Some of these results are doubtful; see the notes after them."], "log10 of a ceiling on the calculated channels' forward rate per second at 200, 300 and 400 °C": {"ωB97M-V": [-10.2, -6.0, -3.0], "PBE0-D3(BJ)": [-9.4, -5.3, -2.4], "r²SCAN-D4": [-10.0, -4.3, -0.3], "ωB97M(2)": [-12.4, -6.2, -1.9], "CCSD(T)": [-10.5, -4.7, -0.6]}, "notes_on_the_results": {"doubts": ["The fastest channel, Ni(acac)2 → Ni(acac)(CH3) + CH3C(O)CHCO, needs a change of spin, so its real rate may be lower by many powers of ten.", "ωB97M-V's barrier of Ni(acac)2 → Ni(acac)(CH3) + CH3C(O)CHCO is 31 kJ/mol above CCSD(T)'s 192 (both electronic), so the main value is unsure."]}}, "SiH3Cl": {"fastest_at_400_°C": "SiH3Cl → SiHCl + H2", "log10 of the calculated channels' forward rate per second at 200, 300 and 400 °C": {"ωB97M-V": [-16.1, -11.2, -7.7], "PBE0-D3(BJ)": [-14.9, -10.2, -6.9], "r²SCAN-D4": [-14.4, -9.8, -6.6], "ωB97M(2)": [-17.2, -12.1, -8.5], "CCSD(T)": [-16.5, -11.5, -8.0]}}}}, "simulated_growth": {"about": "Simulated every 25 °C. Growth is the metal's atoms a nm² in the last cycle, and counts from 0.15. It's unlimited, as in chemical vapour deposition, if it's over 30 or if a dose of the precursor by itself still deposits over a quarter as much after 200 to 1,900 s of it, on the shared steps, which lack any traps or routes that this cycle's add. That deposit may then still be changing, by tenfold or more. What one reactant deposits otherwise is named at about that share, and etching is a net loss of the metal. Such rates assume an endless supply of gas. Self-limited growth needn't be saturated, since the cycle may clear the residues that stop a reactant by itself. A window is where growth is self-limited, the metal's share of the deposit is within 9 at.% of the film's, the precursor doesn't go on depositing with its residues, and no foreign solid is named. One is named only if it's favoured at the end of every dose (in unlimited growth, of the precursor's), among the elements and the incomplete set of compounds, nearly all binary, that were calculated. The face also has to hold over one atom a nm² of each of its foreign elements, even if only in whole ligands, so a solid may be favoured within a window too. Of several, the one that gains most for each of its atoms is named, though another may be more stable. All four functionals put every checked deposition from a halide, a carbonyl or RuO4 too far uphill, by about half of its enthalpy's mean size, so a lack of growth, or etching, may be false even where they agree.", "doubt": "The precursor's carbon has no sink in the model's main runs, so any that stays shuts the face, and limits the growth by assumption. A lack of deposition by the precursor alone, or a window's upper end, is therefore no sign that it's stable. In the other limit, if its carbon can also become graphite with no barrier, which may be too easy, the precursor alone still stops up to 650 °C in rev-vdW-DF2. Other residues, or fragments that don't reach bare C, can still shut the face, so that is no sign of stability either. Near or below the simulated amounts of Cl* and O*, DFT's layers rebuild the face or react, so their saturation is unsure, and a real face may go on reacting.", "rev-vdW-DF2": {"outcomes": {"50 to 650 °C": "no growth of NiSi2, with solid SiO2 favoured"}, "°C": [100, 150, 200, 250, 300, 350, 400], "Ni in a cycle": [0.0053, 0.017, 0, 0, 0, 0, 0], "Si in a cycle": [0.006, 0.026, 0, 0, 0, 0, 0], "Ni from the precursor alone, with no sink for its carbon": [0, 0.022, 0, 0, 0, 0, 0], "Ni from the precursor alone, if its residues can form solids, and its carbon graphite, with no barrier": [0, 0.022, 0, 0, 0, 0, 0], "still_changing_in_the_last_cycle": "125 to 150 °C", "C left in broken ligands by its first dose": [20, 21, 19, 5.0, 0.69, 0.46, 0.047], "at_400_°C_where_the_cycles_give_no_growth": {"left_on_each_nm2": {"Si*": 16, "O*": 11}, "most_limiting_step": "The face is still slowly filling with O, of which the doses remove less than they bring."}}, "r²SCAN+rVV10": {"outcomes": {"50 to 650 °C": "no growth of NiSi2, with solid SiO2 favoured"}, "°C": [100, 150, 200, 250, 300, 350, 400], "Ni in a cycle": [0, 0.012, 0, 0, 0, 0, 0], "Si in a cycle": [0, 0, 0, 0, 0, 0, 0], "Ni from the precursor alone, with no sink for its carbon": [0, 0.011, 0, 0, 0, 0, 0], "Ni from the precursor alone, if its residues can form solids, and its carbon graphite, with no barrier": [0, 0.011, 0, 0, 0, 0, 0], "still_changing_in_the_last_cycle": "175 and 275 °C", "C left in broken ligands by its first dose": [20, 18, 17, 17, 8.4, 0.58, 0.55], "at_400_°C_where_the_cycles_give_no_growth": {"left_on_each_nm2": {"Si*": 16, "O*": 11}, "most_limiting_step": "None was confirmed. Making SiH3Cl* → SiH2Cl* + H* ten times faster both ways raises the growth a few cycles later from 4.3e-06 to 1e-05, the most of 14 tried that pile up no residue, but that gain fades. Over the last 20 of 200 more cycles the mean growth is 1.5e-06 with that haste, and 1.4e-06 without. No other step was followed so long."}}, "optB88-vdW": {"outcomes": {"50 to 650 °C": "no growth of NiSi2, with solid SiO2 favoured"}, "°C": [100, 150, 200, 250, 300, 350, 400], "Ni in a cycle": [0.015, 0, 0, 0, 0, 0, 0], "Si in a cycle": [0.0055, 0.016, 0, 0, 0, 0, 0], "Ni from the precursor alone, with no sink for its carbon": [0.014, 0, 0, 0, 0, 0, 0], "Ni from the precursor alone, if its residues can form solids, and its carbon graphite, with no barrier": [0.014, 0, 0, 0, 0, 0, 0], "still_changing_in_the_last_cycle": "125 °C", "C left in broken ligands by its first dose": [20, 23, 17, 4.5, 0.56, 0.12, 0.0056], "at_400_°C_where_the_cycles_give_no_growth": {"left_on_each_nm2": {"Si*": 16, "O*": 11}, "most_limiting_step": "The face is still slowly filling with O, of which the doses remove less than they bring."}}, "RPBE": {"outcomes": {"50 to 650 °C": "no growth of NiSi2"}, "°C": [100, 150, 200, 250, 300, 350, 400], "Ni in a cycle": [0, 0, 0, 0, 0, 0, 0], "Si in a cycle": [0, 0, 0, 0, 0, 0, 0.0053], "Ni from the precursor alone, with no sink for its carbon": [0, 0, 0, 0, 0, 0, 0], "Ni from the precursor alone, if its residues can form solids, and its carbon graphite, with no barrier": [0, 0, 0, 0, 0, 0, 0], "still_changing_in_the_last_cycle": "475 and 625 °C", "C left in broken ligands by its first dose": [0, 0, 0, 0, 0, 0, 0], "at_400_°C_where_the_cycles_give_no_growth": {"left_on_each_nm2": {"Si*": 1.6}, "most_limiting_step": "None was confirmed. Making SiH3Cl* → SiH2Cl* + H* ten times faster both ways raises the growth a few cycles later from 4.4e-06 to 6.3e-05, the most of 11 tried that pile up no residue, but that gain fades. Over the last 20 of 200 more cycles the mean growth is 6.3e-08 with that haste, and 5.2e-06 without. No other step was followed so long."}}, "rev-vdW-DF2, if every adsorbate crowds every other": {"50 to 575 °C": "no growth of NiSi2, with solid SiO2 favoured", "600 to 650 °C": "no growth of NiSi2"}, "rev-vdW-DF2, if a metal atom can join or leave the film with one halogen, as at a kink": {"50 to 650 °C": "no growth of NiSi2, with solid SiO2 favoured"}}, "one_simulated_cycle": {"about": "Cycle 100 of rev-vdW-DF2's simulation at 400 °C, on each nm². Only the largest amounts are given.", "doses": [{"dose": "Ni(acac)2", "gases_given_off_less_taken_up": {}, "left_after_its_purge": {"Si*": 16, "O*": 11}, "change_in_solids": {}}, {"dose": "SiH3Cl", "gases_given_off_less_taken_up": {}, "left_after_its_purge": {"Si*": 16, "O*": 11}, "change_in_solids": {}}]}, "simulated_window_up_to_400_°C": {"rev-vdW-DF2": "none", "r²SCAN+rVV10": "none", "optB88-vdW": "none", "RPBE": "none", "agreement": "No functional has one.", "rev-vdW-DF2, if every adsorbate crowds every other": "none", "rev-vdW-DF2, if a metal atom can join or leave the film with one halogen, as at a kink": "none"}}